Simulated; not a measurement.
{"material": "amorphous La₅₇Hf₄₃ oxide", "nominal_atomic_percent": {"Hf": 15.84, "La": 20.99, "O": 63.17}, "how_its_cells_were_made": "The learned potential PET-MAD-S 1.6 cooled 6 melts of about 101 atoms (starting temperature 4400 to 4500 K) at 97 to 98 K/ps, with its pressure corrected to DFT's, to 45% of their starting temperature, and then to 300 K in a few ps. VASP, in r²SCAN+rVV10 without spin, then relaxed each glass's atoms and volume at 0 K. Springs kept the hot anions from pairing. So fast a quench leaves more disorder than a real glass has, and the composition may really crystallise or unmix.", "cell": "Number 6 of 6. One cell's values scatter about the glass's.", "atoms_in_the_cell": {"Hf": 16, "La": 22, "O": 65}, "structure": {"method": "A learned potential's quench, last relaxed in r²SCAN+rVV10 by our DFT code.", "cubic_cell_side_angstrom": 11.654, "positions_angstrom": {"Hf": [[0.69, 3.13, 9.23], [1.72, 0.41, 7.45], [8.23, 9.47, 5.09], [11.33, 8.69, 4.35], [5.84, 7.45, 3.75], [3.43, 10.24, 10.34], [0.45, 3.35, 5.53], [0.87, 6.02, 2.9], [8.73, 3.71, 8.03], [6.94, 4.7, 2.28], [5.86, 10.31, 2.1], [0.41, 2.48, 1.88], [0.15, 8.19, 11.41], [4.02, 1.6, 9.76], [2.85, 6.68, 5.61], [3.9, 4.1, 3.4]], "La": [[3.03, 6.72, 9.03], [11.33, 6.02, 8.23], [6.03, 4.11, 10.31], [10.31, 11.28, 2.28], [0.05, 9.2, 7.96], [7.98, 1.57, 0.31], [2.14, 0.47, 4.13], [9.9, 0.66, 6.83], [9.27, 5.22, 4.6], [5.65, 7.85, 11.53], [6.75, 1.54, 4.7], [4.31, 1.42, 1.25], [9.97, 4.54, 0.2], [6.82, 0.84, 8.45], [0.42, 0.11, 10.87], [8.97, 7.74, 1.84], [3.67, 3.44, 6.78], [4.83, 9.97, 6.79], [2.55, 9.15, 2.13], [8.87, 9.7, 10.39], [2.54, 4.7, 0.26], [7.83, 7.2, 7.9]], "O": [[0.34, 4.56, 1.56], [8.14, 2.59, 9.65], [1.86, 10.67, 8.92], [1.57, 7.59, 4.14], [2.83, 5.59, 2.46], [5.86, 1.39, 10.87], [6.56, 9.59, 3.87], [1.03, 4.14, 7.34], [0.7, 10.21, 3.54], [5.21, 3.61, 1.89], [1.54, 4.92, 9.81], [10.77, 7.08, 3.33], [7.08, 9.12, 6.7], [4.4, 7.9, 5.18], [5.88, 0.24, 6.36], [4.69, 10.11, 0.28], [2.93, 11.1, 6.13], [0.66, 2.66, 11.23], [7.3, 7.93, 10.05], [5.16, 2.76, 8.5], [10.48, 4.05, 9.23], [2.94, 0.49, 11.09], [4.23, 8.65, 9.42], [5.39, 5.47, 3.85], [7.86, 2.3, 6.87], [6.54, 0.59, 2.17], [9.34, 5.48, 6.98], [7.29, 4.97, 8.58], [9.84, 7.86, 8.62], [7.34, 9.5, 0.98], [8.95, 5.37, 2.21], [8.6, 11.46, 5.02], [3.88, 5.78, 7.11], [10.64, 9.33, 1.0], [1.87, 1.93, 5.98], [10.28, 6.83, 11.55], [3.88, 3.1, 11.08], [10.15, 8.8, 5.95], [10.1, 2.38, 1.5], [7.61, 3.66, 3.86], [0.23, 11.15, 6.5], [7.79, 7.32, 4.45], [8.76, 11.19, 8.56], [11.59, 4.9, 4.4], [1.19, 7.28, 1.26], [4.5, 2.62, 4.68], [11.14, 9.77, 10.11], [1.89, 9.54, 11.55], [1.57, 7.39, 6.95], [3.9, 11.18, 2.75], [4.76, 8.45, 2.32], [0.24, 2.04, 3.86], [6.65, 6.69, 1.86], [0.91, 7.57, 9.63], [7.57, 3.96, 0.47], [9.61, 9.41, 3.48], [0.03, 1.26, 8.61], [4.55, 11.42, 8.93], [9.6, 0.02, 0.02], [0.73, 0.52, 1.56], [2.57, 4.75, 4.96], [2.57, 2.77, 2.32], [4.4, 5.92, 10.83], [2.47, 2.09, 8.57], [10.35, 2.98, 6.32]]}}, "density": {"method": "The volume that VASP's r²SCAN+rVV10 gave after the learned potential's quench.", "known_error": "It was 4% from the measured density (root mean square) in 45 oxide glasses and dense films.", "g_per_cm3": 7.29}, "thermal_conductivity": {"method": "Calculated by the harmonic theory of Allen and Feldman, in r²SCAN+rVV10 without spin, by our plane-wave PAW DFT code. That relaxed the cell's atoms again at its volume, to 0.003 eV/Å, and found its force constants by perturbation theory, at 500 eV and Γ. They were interpolated to 4×4×4 wavevectors, with the long-ranged forces of the Born charges. A mode's diffusivity sums its couplings to the others by the heat flux, and we gave that sum's delta function a Gaussian's standard deviation of 0.88 meV, which is four spacings of the lower half of the modes. The modes have Bose–Einstein statistics, and the structure is frozen at every temperature. Anharmonicity, the long free paths of sound waves, any electrons' heat and a film's interfaces are left out.", "known_error": "It usually reads low, and it failed its check on films. For about 55 bulk oxide glasses at room temperature, it gave a median 0.8 of the measured value, and 0.65 to 1.1 for eight in ten. About a quarter of those were measured as diffusivities, which we multiplied by our own heat capacities. For 19 oxide and nitride films the median was 0.8 too, but that range was 0.5 to 1.6, and it predicted the changes between one laboratory's films no better than assuming none. In–Zn and In–Ga–Zn oxides read 0.45 to 0.75, and no oxide of Hf or Zr could be checked. Other temperatures are nearly unchecked, and the cold values can be much lower still, as Si₃N₄'s was at 100 K.", "at_300_k_w_per_m_k": 0.704, "along_x_y_and_z_at_300_k_w_per_m_k": [0.679, 0.745, 0.687], "by_temperature_w_per_m_k": {"100 K": 0.386, "150 K": 0.515, "200 K": 0.604, "250 K": 0.663, "300 K": 0.704, "400 K": 0.751, "500 K": 0.777, "600 K": 0.791}}, "dielectric_response": {"method": "Perturbation theory in r²SCAN+rVV10 by our DFT code, on a shifted 2×2×2 mesh, with the ions' part from the harmonic modes at Γ. One soft mode can dominate that part in a cell.", "known_error": "These weren't themselves checked against measurements. In 356 oxide cells both constants were a median 2% above those of a method in VASP, whose static constant erred by about 25% against measured oxides. That one was 1.6 to 1.8 times too high for five of nine films with much La or Zr, and only 0.4 to 0.6 of the four highest measured constants, those of Nb₂O₅, SrTa₂O₆, LaLuO₃ and a bismuth borate.", "electronic_dielectric_constant": 4.18, "static_dielectric_constant": 20.8, "mean_born_charges_e": {"Hf": 4.85, "La": 4.13, "O": -2.59}}, "run_times": ["r²SCAN+rVV10 relaxation, perturbation theory with a field and Allen–Feldman sums in our DFT code (103 atoms): 1,207 s on 16 vCPUs (AMD EPYC)."]}